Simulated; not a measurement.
{"material": "amorphous La₀.₉Zr₀.₁O₀.₉₄N₀.₄ on GaN", "family": "amorphous insulators on GaN and silicon carbide", "design": {"channel": "GaN", "host": "La", "guest": "Zr", "share": 0.1, "nitrogen": 0.3}, "what": "one periodic stack of amorphous La₀.₉Zr₀.₁O₀.₉₄N₀.₄ and GaN(0001), with two interfaces", "formula": "Ga120La37Zr4H18N139O44", "method": "Quenched from the melt with the learned potential PET-MAD, and partly relaxed in r²SCAN with the channel's inner planes held. The barriers use this stack's line-up, HSE06 edges for the channel, and dielectric-dependent PBE0 edges for the vibrating glass. The channel is two mirrored halves, whose backs are capped with hydrogen and face each other across a gap.", "check_against_measurements": {"summary": "Barriers for holes were compared with 18 photoemission values from three groups, mostly of simple oxides on GaN. A change of insulator within one group's values was 0.63 eV off, against 1.03 eV for predicting no change, but among the metal oxides alone it was hardly better than predicting no change. Barriers for electrons failed the same check (1.6 eV off, no better than no change), and oxynitrides, the interface's own dipole and the other properties are unchecked.", "properties": {"barrier for holes": {"bar": "missed, with an error in a change of 0.63 eV, where 0.5 was allowed and predicting no change gives 1.03", "least_change_taken_as_resolved": "0.65 eV"}}, "failed": {"barrier for electrons": "an error in a change of 1.63 eV, against a bar of 0.50 and 1.60 for predicting no change"}}, "known_limit": "Against 12 measured cases on GaN and SiC, ten of this method's conduction edges were within about 0.8 eV, as often high as low. MgO's was about 3 eV too low, and that of an oxide of Al and Ti 1.5 eV too high. So a change in the barrier for electrons between insulators was no better than predicting none.", "caveats": ["By our own rule, a cell is partly crystallised if its cations' strongest Bragg peak is over half a perfect crystal's. Glassy ones have 0.15 to 0.4 of it, and some lie between.", "The hybrid's gaps of these glasses can miss those of real films by about 2 eV either way. Silica's is 9.9 eV against a measured 8.9 (Afanas'ev and Stesmans, 2000), and MgO's barriers on GaN are 2.3 eV for holes and 0.1 for electrons, against a measured 1.2 and 2.8 (Supardan and colleagues, 2019)."], "against_photoemission": "This very pair wasn't compared. In the check's La₂O₃ on GaN, the barrier for holes is 0.97 eV below one group's measured value. Nitrogen moves the valence edge, and this design may miss by another amount.", "quench_ps": 13.8, "partly_crystallised": false, "strongest_bragg_peak_of_the_cations": 0.31, "barriers_ev": {"electrons": 0.897, "holes": -0.906}, "r2scan_gap_at_one_k_point_ev": 0.893, "largest_force_left_ev_angstrom": 0.126, "structure_from_learned_potential": {"lattice_angstrom": [[9.567, 5.524, 0.0], [-9.567, 5.524, 0.0], [0.0, 0.0, 49.284]], "sites_fractional": [["Ga", 0.9817, 0.4866, 0.5699], ["Ga", 0.1534, 0.8423, 0.5653], ["Ga", 0.0209, 0.0075, 0.5677], ["Ga", 0.1669, 0.3347, 0.5686], ["Ga", 0.332, 0.6674, 0.5739], ["Ga", 0.323, 0.1465, 0.5664], ["Ga", 0.4969, 0.4887, 0.5739], ["Ga", 0.6782, 0.8361, 0.5717], ["Ga", 0.496, 0.9957, 0.5702], ["Ga", 0.6813, 0.3261, 0.5695], ["Ga", 0.8405, 0.6634, 0.5705], ["Ga", 0.8359, 0.1846, 0.5684], ["N", 0.1592, 0.6662, 0.5601], ["N", 0.3333, 0.9903, 0.5535], ["N", 0.1749, 0.1758, 0.5538], ["N", 0.337, 0.5035, 0.559], ["N", 0.504, 0.8301, 0.5591], ["N", 0.5015, 0.3216, 0.5598], ["N", 0.6664, 0.6606, 0.5598], ["N", 0.8454, 0.0115, 0.5595], ["N", 0.6595, 0.1549, 0.5548], ["N", 0.8278, 0.4978, 0.5542], ["N", 0.9882, 0.8325, 0.5528], ["N", 0.0073, 0.3389, 0.5543], ["Ga", 0.166, 0.6655, 0.5178], ["Ga", 0.3346, 0.9993, 0.5149], ["Ga", 0.1672, 0.1682, 0.515], ["Ga", 0.3346, 0.5012, 0.518], ["Ga", 0.5005, 0.8326, 0.5181], ["Ga", 0.5012, 0.3329, 0.5177], ["Ga", 0.6667, 0.6654, 0.5183], ["Ga", 0.8348, 0.0016, 0.5176], ["Ga", 0.6651, 0.1651, 0.5159], ["Ga", 0.833, 0.5003, 0.5157], ["Ga", 0.9977, 0.8325, 0.5145], ["Ga", 0.0012, 0.3342, 0.5156], ["N", 0.0, 0.5, 0.5036], ["N", 0.1667, 0.8333, 0.5036], ["N", 0.0, 0.0, 0.5036], ["N", 0.1667, 0.3333, 0.5036], ["N", 0.3333, 0.6667, 0.5036], ["N", 0.3333, 0.1667, 0.5036], ["N", 0.5, 0.5, 0.5036], ["N", 0.6667, 0.8333, 0.5036], ["N", 0.5, 0.0, 0.5036], ["N", 0.6667, 0.3333, 0.5036], ["N", 0.8333, 0.6667, 0.5036], ["N", 0.8333, 0.1667, 0.5036], ["Ga", 0.0, 0.5, 0.4639], ["Ga", 0.1667, 0.8333, 0.4639], ["Ga", 0.0, 0.0, 0.4639], ["Ga", 0.1667, 0.3333, 0.4639], ["Ga", 0.3333, 0.6667, 0.4639], ["Ga", 0.3333, 0.1667, 0.4639], ["Ga", 0.5, 0.5, 0.4639], ["Ga", 0.6667, 0.8333, 0.4639], ["Ga", 0.5, 0.0, 0.4639], ["Ga", 0.6667, 0.3333, 0.4639], ["Ga", 0.8333, 0.6667, 0.4639], ["Ga", 0.8333, 0.1667, 0.4639], ["N", 0.1667, 0.6667, 0.4509], ["N", 0.3333, 1.0, 0.4509], ["N", 0.1667, 0.1667, 0.4509], ["N", 0.3333, 0.5, 0.4509], ["N", 0.5, 0.8333, 0.4509], ["N", 0.5, 0.3333, 0.4509], ["N", 0.6667, 0.6667, 0.4509], ["N", 0.8333, 1.0, 0.4509], ["N", 0.6667, 0.1667, 0.4509], ["N", 0.8333, 0.5, 0.4509], ["N", 0.0, 0.8333, 0.4509], ["N", 1.0, 0.3333, 0.4509], ["Ga", 0.1667, 0.6667, 0.4112], ["Ga", 0.3333, 1.0, 0.4112], ["Ga", 0.1667, 0.1667, 0.4112], ["Ga", 0.3333, 0.5, 0.4112], ["Ga", 0.5, 0.8333, 0.4112], ["Ga", 0.5, 0.3333, 0.4112], ["Ga", 0.6667, 0.6667, 0.4112], ["Ga", 0.8333, 1.0, 0.4112], ["Ga", 0.6667, 0.1667, 0.4112], ["Ga", 0.8333, 0.5, 0.4112], ["Ga", 0.0, 0.8333, 0.4112], ["Ga", 1.0, 0.3333, 0.4112], ["N", 0.0, 0.5, 0.3982], ["N", 0.1667, 0.8333, 0.3982], ["N", 0.0, 0.0, 0.3982], ["N", 0.1667, 0.3333, 0.3982], ["N", 0.3333, 0.6667, 0.3982], ["N", 0.3333, 0.1667, 0.3982], ["N", 0.5, 0.5, 0.3982], ["N", 0.6667, 0.8333, 0.3982], ["N", 0.5, 0.0, 0.3982], ["N", 0.6667, 0.3333, 0.3982], ["N", 0.8333, 0.6667, 0.3982], ["N", 0.8333, 0.1667, 0.3982], ["Ga", 0.0, 0.5, 0.3585], ["Ga", 0.1667, 0.8333, 0.3585], ["Ga", 0.0, 0.0, 0.3585], ["Ga", 0.1667, 0.3333, 0.3585], ["Ga", 0.3333, 0.6667, 0.3585], ["Ga", 0.3333, 0.1667, 0.3585], ["Ga", 0.5, 0.5, 0.3585], ["Ga", 0.6667, 0.8333, 0.3585], ["Ga", 0.5, 0.0, 0.3585], ["Ga", 0.6667, 0.3333, 0.3585], ["Ga", 0.8333, 0.6667, 0.3585], ["Ga", 0.8333, 0.1667, 0.3585], ["N", 0.1667, 0.6667, 0.3455], ["N", 0.3333, 1.0, 0.3455], ["N", 0.1667, 0.1667, 0.3455], ["N", 0.3333, 0.5, 0.3455], ["N", 0.5, 0.8333, 0.3455], ["N", 0.5, 0.3333, 0.3455], ["N", 0.6667, 0.6667, 0.3455], ["N", 0.8333, 1.0, 0.3455], ["N", 0.6667, 0.1667, 0.3455], ["N", 0.8333, 0.5, 0.3455], ["N", 0.0, 0.8333, 0.3455], ["N", 1.0, 0.3333, 0.3455], ["H", 0.3333, 1.0, 0.3248], ["H", 0.1667, 0.1667, 0.3248], ["H", 0.3333, 0.5, 0.3248], ["H", 0.5, 0.8333, 0.3248], ["H", 0.6667, 0.6667, 0.3248], ["H", 0.6667, 0.1667, 0.3248], ["H", 0.8333, 0.5, 0.3248], ["H", 0.0, 0.8333, 0.3248], ["H", 1.0, 0.3333, 0.3248], ["Ga", 0.004, 0.5216, 0.0003], ["Ga", 0.1518, 0.8162, 1.0], ["Ga", 0.0063, 0.0026, 0.0001], ["Ga", 0.1667, 0.3347, 0.9998], ["Ga", 0.3454, 0.666, 0.9986], ["Ga", 0.3337, 0.1619, 0.9983], ["Ga", 0.5029, 0.4978, 0.0067], ["Ga", 0.67, 0.8334, 0.0074], ["Ga", 0.497, 0.9945, 0.9993], ["Ga", 0.6781, 0.3433, 0.0006], ["Ga", 0.8574, 0.6685, 0.0002], ["Ga", 0.8309, 0.1708, 0.9968], ["N", 0.1834, 0.6679, 0.0139], ["N", 0.3261, 0.9914, 0.0113], ["N", 0.1707, 0.1703, 0.0127], ["N", 0.3359, 0.4972, 0.0134], ["N", 0.5043, 0.8333, 0.0143], ["N", 0.5019, 0.3297, 0.0124], ["N", 0.6765, 0.6658, 0.0105], ["N", 0.8367, 0.0048, 0.0116], ["N", 0.6643, 0.1665, 0.0118], ["N", 0.8343, 0.5001, 0.0167], ["N", 0.0021, 0.8418, 0.0153], ["N", 0.9994, 0.341, 0.0101], ["Ga", 0.1686, 0.6669, 0.0529], ["Ga", 0.3316, 0.9983, 0.0518], ["Ga", 0.1678, 0.1672, 0.0524], ["Ga", 0.3313, 0.4999, 0.0534], ["Ga", 0.4978, 0.8334, 0.0537], ["Ga", 0.5001, 0.3301, 0.0532], ["Ga", 0.6697, 0.6663, 0.0539], ["Ga", 0.8366, 0.0036, 0.053], ["Ga", 0.6667, 0.1665, 0.0519], ["Ga", 0.8335, 0.4995, 0.0545], ["Ga", 0.001, 0.8348, 0.0537], ["Ga", 0.9993, 0.335, 0.0515], ["N", 0.0, 0.5, 0.0657], ["N", 0.1667, 0.8333, 0.0657], ["N", 0.0, 0.0, 0.0657], ["N", 0.1667, 0.3333, 0.0657], ["N", 0.3333, 0.6667, 0.0657], ["N", 0.3333, 0.1667, 0.0657], ["N", 0.5, 0.5, 0.0657], ["N", 0.6667, 0.8333, 0.0657], ["N", 0.5, 0.0, 0.0657], ["N", 0.6667, 0.3333, 0.0657], ["N", 0.8333, 0.6667, 0.0657], ["N", 0.8333, 0.1667, 0.0657], ["Ga", 0.0, 0.5, 0.1054], ["Ga", 0.1667, 0.8333, 0.1054], ["Ga", 0.0, 0.0, 0.1054], ["Ga", 0.1667, 0.3333, 0.1054], ["Ga", 0.3333, 0.6667, 0.1054], ["Ga", 0.3333, 0.1667, 0.1054], ["Ga", 0.5, 0.5, 0.1054], ["Ga", 0.6667, 0.8333, 0.1054], ["Ga", 0.5, 0.0, 0.1054], ["Ga", 0.6667, 0.3333, 0.1054], ["Ga", 0.8333, 0.6667, 0.1054], ["Ga", 0.8333, 0.1667, 0.1054], ["N", 0.1667, 0.6667, 0.1184], ["N", 0.3333, 1.0, 0.1184], ["N", 0.1667, 0.1667, 0.1184], ["N", 0.3333, 0.5, 0.1184], ["N", 0.5, 0.8333, 0.1184], ["N", 0.5, 0.3333, 0.1184], ["N", 0.6667, 0.6667, 0.1184], ["N", 0.8333, 1.0, 0.1184], ["N", 0.6667, 0.1667, 0.1184], ["N", 0.8333, 0.5, 0.1184], ["N", 0.0, 0.8333, 0.1184], ["N", 1.0, 0.3333, 0.1184], ["Ga", 0.1667, 0.6667, 0.1581], ["Ga", 0.3333, 1.0, 0.1581], ["Ga", 0.1667, 0.1667, 0.1581], ["Ga", 0.3333, 0.5, 0.1581], ["Ga", 0.5, 0.8333, 0.1581], ["Ga", 0.5, 0.3333, 0.1581], ["Ga", 0.6667, 0.6667, 0.1581], ["Ga", 0.8333, 1.0, 0.1581], ["Ga", 0.6667, 0.1667, 0.1581], ["Ga", 0.8333, 0.5, 0.1581], ["Ga", 0.0, 0.8333, 0.1581], ["Ga", 1.0, 0.3333, 0.1581], ["N", 0.0, 0.5, 0.1711], ["N", 0.1667, 0.8333, 0.1711], ["N", 0.0, 0.0, 0.1711], ["N", 0.1667, 0.3333, 0.1711], ["N", 0.3333, 0.6667, 0.1711], ["N", 0.3333, 0.1667, 0.1711], ["N", 0.5, 0.5, 0.1711], ["N", 0.6667, 0.8333, 0.1711], ["N", 0.5, 0.0, 0.1711], ["N", 0.6667, 0.3333, 0.1711], ["N", 0.8333, 0.6667, 0.1711], ["N", 0.8333, 0.1667, 0.1711], ["Ga", 0.0, 0.5, 0.2108], ["Ga", 0.1667, 0.8333, 0.2108], ["Ga", 0.0, 0.0, 0.2108], ["Ga", 0.1667, 0.3333, 0.2108], ["Ga", 0.3333, 0.6667, 0.2108], ["Ga", 0.3333, 0.1667, 0.2108], ["Ga", 0.5, 0.5, 0.2108], ["Ga", 0.6667, 0.8333, 0.2108], ["Ga", 0.5, 0.0, 0.2108], ["Ga", 0.6667, 0.3333, 0.2108], ["Ga", 0.8333, 0.6667, 0.2108], ["Ga", 0.8333, 0.1667, 0.2108], ["N", 0.1667, 0.6667, 0.2238], ["N", 0.3333, 1.0, 0.2238], ["N", 0.1667, 0.1667, 0.2238], ["N", 0.3333, 0.5, 0.2238], ["N", 0.5, 0.8333, 0.2238], ["N", 0.5, 0.3333, 0.2238], ["N", 0.6667, 0.6667, 0.2238], ["N", 0.8333, 1.0, 0.2238], ["N", 0.6667, 0.1667, 0.2238], ["N", 0.8333, 0.5, 0.2238], ["N", 0.0, 0.8333, 0.2238], ["N", 1.0, 0.3333, 0.2238], ["H", 0.3333, 1.0, 0.2445], ["H", 0.1667, 0.1667, 0.2445], ["H", 0.3333, 0.5, 0.2445], ["H", 0.5, 0.8333, 0.2445], ["H", 0.6667, 0.6667, 0.2445], ["H", 0.6667, 0.1667, 0.2445], ["H", 0.8333, 0.5, 0.2445], ["H", 0.0, 0.8333, 0.2445], ["H", 1.0, 0.3333, 0.2445], ["La", 0.2499, 0.594, 0.6744], ["O", 0.1323, 0.2889, 0.6054], ["La", 0.8573, 0.2705, 0.6987], ["N", 0.2828, 0.2792, 0.9061], ["O", 0.7551, 0.7053, 0.9345], ["La", 0.9863, 0.6414, 0.8194], ["La", 0.8432, 0.7904, 0.7593], ["N", 0.5782, 0.3598, 0.9071], ["N", 0.9237, 0.676, 0.6052], ["O", 0.694, 0.8512, 0.7338], ["La", 0.9139, 0.8526, 0.6289], ["La", 0.1522, 0.6053, 0.8757], ["O", 0.6108, 0.9847, 0.8432], ["O", 0.4907, 0.9737, 0.9628], ["La", 0.3791, 0.1478, 0.8841], ["La", 0.9378, 0.2144, 0.6328], ["O", 0.8865, 0.4619, 0.7233], ["O", 0.3837, 0.663, 0.8962], ["N", 0.0349, 0.0893, 0.6546], ["O", 0.4654, 0.4392, 0.6108], ["N", 0.9148, 0.8072, 0.8257], ["La", 0.9842, 0.3058, 0.8128], ["La", 0.5977, 0.193, 0.9382], ["La", 0.4212, 0.3484, 0.8138], ["O", 0.1996, 0.3119, 0.8227], ["O", 0.7702, 0.737, 0.6662], ["La", 0.3354, 0.0992, 0.7556], ["N", 0.0034, 0.6698, 0.9753], ["Zr", 0.0734, 0.2277, 0.7494], ["N", 0.2418, 0.4469, 0.7559], ["La", 0.8877, 0.8241, 0.8712], ["N", 0.2979, 0.1191, 0.6727], ["La", 0.9995, 0.3497, 0.9306], ["La", 0.5095, 0.5202, 0.9149], ["O", 0.1672, 0.326, 0.962], ["N", 0.9924, 0.1699, 0.7115], ["O", 0.1014, 0.602, 0.9223], ["O", 0.4196, 0.859, 0.7779], ["N", 0.6728, 0.4106, 0.6679], ["La", 0.2608, 0.2022, 0.6259], ["Zr", 0.1778, 0.177, 0.9414], ["O", 0.493, 0.5912, 0.8204], ["N", 0.2539, 0.7229, 0.716], ["La", 0.5235, 0.1628, 0.6774], ["O", 0.4658, 0.0001, 0.6073], ["O", 0.4862, 0.3373, 0.7669], ["Zr", 0.1111, 0.2133, 0.8801], ["La", 0.5379, 0.5332, 0.6536], ["O", 0.0181, 0.0512, 0.7712], ["La", 0.4253, 0.4581, 0.7311], ["N", 0.3044, 0.7421, 0.8381], ["O", 0.0465, 0.731, 0.6603], ["N", 0.9938, 0.401, 0.6622], ["La", 0.1888, 0.8799, 0.6929], ["La", 0.863, 0.4858, 0.6342], ["La", 0.7157, 0.3924, 0.7568], ["La", 0.3394, 0.6274, 0.798], ["O", 0.3241, 0.6921, 0.6118], ["La", 0.8718, 0.5859, 0.9337], ["O", 0.8199, 0.1585, 0.9595], ["O", 0.139, 0.0464, 0.8668], ["O", 0.9632, 0.8349, 0.7187], ["O", 0.6459, 0.6141, 0.8758], ["O", 0.8745, 0.403, 0.8363], ["O", 0.4899, 0.7082, 0.6664], ["La", 0.7702, 0.1209, 0.8739], ["La", 0.8227, 0.9369, 0.6936], ["O", 0.7198, 0.9089, 0.8923], ["O", 0.3586, 0.8846, 0.6615], ["O", 0.3397, 0.1692, 0.9609], ["O", 0.5166, 0.2624, 0.8461], ["La", 0.5541, 0.8854, 0.6359], ["N", 0.833, 0.3235, 0.597], ["N", 0.3203, 0.4147, 0.683], ["O", 0.3909, 0.6648, 0.9632], ["O", 0.7982, 0.2962, 0.9075], ["O", 0.9489, 0.6503, 0.8763], ["O", 0.0128, 0.0006, 0.9626], ["O", 0.4451, 0.0098, 0.9068], ["La", 0.805, 0.9424, 0.9375], ["O", 0.7232, 0.3976, 0.9648], ["N", 0.5314, 0.12, 0.7261], ["O", 0.7233, 0.072, 0.6679], ["La", 0.8354, 0.6051, 0.6954], ["O", 0.0724, 0.3758, 0.8828], ["La", 0.0936, 0.5539, 0.7498], ["La", 0.083, 0.0434, 0.8176], ["La", 0.494, 0.8866, 0.7337], ["O", 0.1007, 0.5369, 0.7977], ["O", 0.6905, 0.5657, 0.7345], ["La", 0.2267, 0.829, 0.6227], ["Zr", 0.18, 0.207, 0.6883], ["O", 0.2497, 0.2177, 0.7296], ["O", 0.8923, 0.6008, 0.7755], ["O", 0.9448, 0.1263, 0.8484], ["O", 0.936, 0.2921, 0.7636], ["N", 0.3055, 0.0879, 0.8014], ["N", 0.9944, 0.1278, 0.914], ["La", 0.3475, 0.7903, 0.9323], ["La", 0.4269, 0.9727, 0.8195], ["N", 0.164, 0.9986, 0.5966], ["La", 0.7161, 0.4378, 0.8692], ["La", 0.5309, 0.7495, 0.8588], ["O", 0.7176, 0.8577, 0.6094]]}, "structure_after_r2scan": {"lattice_angstrom": [[9.567, 5.524, 0.0], [-9.567, 5.524, 0.0], [0.0, 0.0, 49.284]], "sites_fractional": [["Ga", 0.9783, 0.4872, 0.5703], ["Ga", 0.1528, 0.8455, 0.5649], ["Ga", 0.0189, 0.0071, 0.5679], ["Ga", 0.1633, 0.3337, 0.569], ["Ga", 0.3293, 0.6666, 0.5735], ["Ga", 0.3206, 0.1464, 0.5668], ["Ga", 0.4943, 0.4886, 0.5737], ["Ga", 0.673, 0.8352, 0.5719], ["Ga", 0.4922, 0.9943, 0.57], ["Ga", 0.6782, 0.325, 0.5692], ["Ga", 0.8391, 0.6637, 0.5702], ["Ga", 0.8334, 0.1846, 0.5684], ["N", 0.1572, 0.6675, 0.5599], ["N", 0.3323, 0.992, 0.5531], ["N", 0.1726, 0.1759, 0.5538], ["N", 0.3337, 0.5022, 0.5587], ["N", 0.5008, 0.8293, 0.5585], ["N", 0.4993, 0.3217, 0.5594], ["N", 0.664, 0.6609, 0.5594], ["N", 0.8425, 0.0105, 0.5596], ["N", 0.657, 0.1537, 0.5546], ["N", 0.8254, 0.4973, 0.5539], ["N", 0.9858, 0.8327, 0.5524], ["N", 0.0046, 0.3395, 0.5544], ["Ga", 0.1655, 0.6656, 0.5181], ["Ga", 0.3347, 0.9997, 0.5148], ["Ga", 0.1671, 0.1683, 0.5153], ["Ga", 0.334, 0.5009, 0.5182], ["Ga", 0.5, 0.8326, 0.5181], ["Ga", 0.5009, 0.3327, 0.518], ["Ga", 0.6664, 0.6654, 0.5186], ["Ga", 0.8346, 0.0015, 0.518], ["Ga", 0.6648, 0.1649, 0.5159], ["Ga", 0.8328, 0.5003, 0.5157], ["Ga", 0.9973, 0.8326, 0.5145], ["Ga", 0.0012, 0.3345, 0.5159], ["N", 0.0, 0.5, 0.5036], ["N", 0.1667, 0.8333, 0.5036], ["N", 0.0, 0.0, 0.5036], ["N", 0.1667, 0.3333, 0.5036], ["N", 0.3333, 0.6667, 0.5036], ["N", 0.3333, 0.1667, 0.5036], ["N", 0.5, 0.5, 0.5036], ["N", 0.6667, 0.8333, 0.5036], ["N", 0.5, 0.0, 0.5036], ["N", 0.6667, 0.3333, 0.5036], ["N", 0.8333, 0.6667, 0.5036], ["N", 0.8333, 0.1667, 0.5036], ["Ga", 0.0, 0.5, 0.4639], ["Ga", 0.1667, 0.8333, 0.4639], ["Ga", 0.0, 0.0, 0.4639], ["Ga", 0.1667, 0.3333, 0.4639], ["Ga", 0.3333, 0.6667, 0.4639], ["Ga", 0.3333, 0.1667, 0.4639], ["Ga", 0.5, 0.5, 0.4639], ["Ga", 0.6667, 0.8333, 0.4639], ["Ga", 0.5, 0.0, 0.4639], ["Ga", 0.6667, 0.3333, 0.4639], ["Ga", 0.8333, 0.6667, 0.4639], ["Ga", 0.8333, 0.1667, 0.4639], ["N", 0.1667, 0.6667, 0.4509], ["N", 0.3333, 1.0, 0.4509], ["N", 0.1667, 0.1667, 0.4509], ["N", 0.3333, 0.5, 0.4509], ["N", 0.5, 0.8333, 0.4509], ["N", 0.5, 0.3333, 0.4509], ["N", 0.6667, 0.6667, 0.4509], ["N", 0.8333, 1.0, 0.4509], ["N", 0.6667, 0.1667, 0.4509], ["N", 0.8333, 0.5, 0.4509], ["N", 0.0, 0.8333, 0.4509], ["N", 1.0, 0.3333, 0.4509], ["Ga", 0.1667, 0.6667, 0.4112], ["Ga", 0.3333, 1.0, 0.4112], ["Ga", 0.1667, 0.1667, 0.4112], ["Ga", 0.3333, 0.5, 0.4112], ["Ga", 0.5, 0.8333, 0.4112], ["Ga", 0.5, 0.3333, 0.4112], ["Ga", 0.6667, 0.6667, 0.4112], ["Ga", 0.8333, 1.0, 0.4112], ["Ga", 0.6667, 0.1667, 0.4112], ["Ga", 0.8333, 0.5, 0.4112], ["Ga", 0.0, 0.8333, 0.4112], ["Ga", 1.0, 0.3333, 0.4112], ["N", 0.0, 0.5, 0.3982], ["N", 0.1667, 0.8333, 0.3982], ["N", 0.0, 0.0, 0.3982], ["N", 0.1667, 0.3333, 0.3982], ["N", 0.3333, 0.6667, 0.3982], ["N", 0.3333, 0.1667, 0.3982], ["N", 0.5, 0.5, 0.3982], ["N", 0.6667, 0.8333, 0.3982], ["N", 0.5, 0.0, 0.3982], ["N", 0.6667, 0.3333, 0.3982], ["N", 0.8333, 0.6667, 0.3982], ["N", 0.8333, 0.1667, 0.3982], ["Ga", 0.0, 0.5, 0.3585], ["Ga", 0.1667, 0.8333, 0.3585], ["Ga", 0.0, 0.0, 0.3585], ["Ga", 0.1667, 0.3333, 0.3585], ["Ga", 0.3333, 0.6667, 0.3585], ["Ga", 0.3333, 0.1667, 0.3585], ["Ga", 0.5, 0.5, 0.3585], ["Ga", 0.6667, 0.8333, 0.3585], ["Ga", 0.5, 0.0, 0.3585], ["Ga", 0.6667, 0.3333, 0.3585], ["Ga", 0.8333, 0.6667, 0.3585], ["Ga", 0.8333, 0.1667, 0.3585], ["N", 0.1667, 0.6667, 0.3455], ["N", 0.3333, 1.0, 0.3455], ["N", 0.1667, 0.1667, 0.3455], ["N", 0.3333, 0.5, 0.3455], ["N", 0.5, 0.8333, 0.3455], ["N", 0.5, 0.3333, 0.3455], ["N", 0.6667, 0.6667, 0.3455], ["N", 0.8333, 1.0, 0.3455], ["N", 0.6667, 0.1667, 0.3455], ["N", 0.8333, 0.5, 0.3455], ["N", 0.0, 0.8333, 0.3455], ["N", 1.0, 0.3333, 0.3455], ["H", 0.3333, 1.0, 0.3248], ["H", 0.1667, 0.1667, 0.3248], ["H", 0.3333, 0.5, 0.3248], ["H", 0.5, 0.8333, 0.3248], ["H", 0.6667, 0.6667, 0.3248], ["H", 0.6667, 0.1667, 0.3248], ["H", 0.8333, 0.5, 0.3248], ["H", 0.0, 0.8333, 0.3248], ["H", 1.0, 0.3333, 0.3248], ["Ga", 0.0036, 0.5231, 1.0], ["Ga", 0.1508, 0.8168, 0.9993], ["Ga", 0.0051, 0.0024, 0.9999], ["Ga", 0.1657, 0.3353, 0.9995], ["Ga", 0.3461, 0.6672, 0.9979], ["Ga", 0.3317, 0.1625, 0.998], ["Ga", 0.5019, 0.4985, 0.0055], ["Ga", 0.6686, 0.8339, 0.0068], ["Ga", 0.4961, 0.9959, 0.9984], ["Ga", 0.6764, 0.3441, 0.0004], ["Ga", 0.8569, 0.6686, 0.9997], ["Ga", 0.8296, 0.1719, 0.9969], ["N", 0.1836, 0.6689, 0.0137], ["N", 0.3254, 0.9925, 0.0112], ["N", 0.1692, 0.1708, 0.0128], ["N", 0.3355, 0.4982, 0.0133], ["N", 0.5038, 0.8348, 0.014], ["N", 0.5002, 0.3307, 0.0126], ["N", 0.6756, 0.6665, 0.011], ["N", 0.8358, 0.0053, 0.0119], ["N", 0.6628, 0.1674, 0.012], ["N", 0.8339, 0.5006, 0.0166], ["N", 0.0014, 0.8418, 0.0153], ["N", 0.9989, 0.342, 0.0105], ["Ga", 0.1689, 0.6671, 0.0525], ["Ga", 0.3312, 0.9982, 0.0513], ["Ga", 0.1676, 0.1673, 0.0521], ["Ga", 0.3314, 0.4999, 0.053], ["Ga", 0.4978, 0.8337, 0.0533], ["Ga", 0.4998, 0.3305, 0.0528], ["Ga", 0.6697, 0.6662, 0.0534], ["Ga", 0.8364, 0.0035, 0.0526], ["Ga", 0.6661, 0.1664, 0.0516], ["Ga", 0.8336, 0.4996, 0.0542], ["Ga", 0.0009, 0.8348, 0.0534], ["Ga", 0.9992, 0.3353, 0.0512], ["N", 0.0, 0.5, 0.0657], ["N", 0.1667, 0.8333, 0.0657], ["N", 0.0, 0.0, 0.0657], ["N", 0.1667, 0.3333, 0.0657], ["N", 0.3333, 0.6667, 0.0657], ["N", 0.3333, 0.1667, 0.0657], ["N", 0.5, 0.5, 0.0657], ["N", 0.6667, 0.8333, 0.0657], ["N", 0.5, 0.0, 0.0657], ["N", 0.6667, 0.3333, 0.0657], ["N", 0.8333, 0.6667, 0.0657], ["N", 0.8333, 0.1667, 0.0657], ["Ga", 0.0, 0.5, 0.1054], ["Ga", 0.1667, 0.8333, 0.1054], ["Ga", 0.0, 0.0, 0.1054], ["Ga", 0.1667, 0.3333, 0.1054], ["Ga", 0.3333, 0.6667, 0.1054], ["Ga", 0.3333, 0.1667, 0.1054], ["Ga", 0.5, 0.5, 0.1054], ["Ga", 0.6667, 0.8333, 0.1054], ["Ga", 0.5, 0.0, 0.1054], ["Ga", 0.6667, 0.3333, 0.1054], ["Ga", 0.8333, 0.6667, 0.1054], ["Ga", 0.8333, 0.1667, 0.1054], ["N", 0.1667, 0.6667, 0.1184], ["N", 0.3333, 1.0, 0.1184], ["N", 0.1667, 0.1667, 0.1184], ["N", 0.3333, 0.5, 0.1184], ["N", 0.5, 0.8333, 0.1184], ["N", 0.5, 0.3333, 0.1184], ["N", 0.6667, 0.6667, 0.1184], ["N", 0.8333, 1.0, 0.1184], ["N", 0.6667, 0.1667, 0.1184], ["N", 0.8333, 0.5, 0.1184], ["N", 0.0, 0.8333, 0.1184], ["N", 1.0, 0.3333, 0.1184], ["Ga", 0.1667, 0.6667, 0.1581], ["Ga", 0.3333, 1.0, 0.1581], ["Ga", 0.1667, 0.1667, 0.1581], ["Ga", 0.3333, 0.5, 0.1581], ["Ga", 0.5, 0.8333, 0.1581], ["Ga", 0.5, 0.3333, 0.1581], ["Ga", 0.6667, 0.6667, 0.1581], ["Ga", 0.8333, 1.0, 0.1581], ["Ga", 0.6667, 0.1667, 0.1581], ["Ga", 0.8333, 0.5, 0.1581], ["Ga", 0.0, 0.8333, 0.1581], ["Ga", 1.0, 0.3333, 0.1581], ["N", 0.0, 0.5, 0.1711], ["N", 0.1667, 0.8333, 0.1711], ["N", 0.0, 0.0, 0.1711], ["N", 0.1667, 0.3333, 0.1711], ["N", 0.3333, 0.6667, 0.1711], ["N", 0.3333, 0.1667, 0.1711], ["N", 0.5, 0.5, 0.1711], ["N", 0.6667, 0.8333, 0.1711], ["N", 0.5, 0.0, 0.1711], ["N", 0.6667, 0.3333, 0.1711], ["N", 0.8333, 0.6667, 0.1711], ["N", 0.8333, 0.1667, 0.1711], ["Ga", 0.0, 0.5, 0.2108], ["Ga", 0.1667, 0.8333, 0.2108], ["Ga", 0.0, 0.0, 0.2108], ["Ga", 0.1667, 0.3333, 0.2108], ["Ga", 0.3333, 0.6667, 0.2108], ["Ga", 0.3333, 0.1667, 0.2108], ["Ga", 0.5, 0.5, 0.2108], ["Ga", 0.6667, 0.8333, 0.2108], ["Ga", 0.5, 0.0, 0.2108], ["Ga", 0.6667, 0.3333, 0.2108], ["Ga", 0.8333, 0.6667, 0.2108], ["Ga", 0.8333, 0.1667, 0.2108], ["N", 0.1667, 0.6667, 0.2238], ["N", 0.3333, 1.0, 0.2238], ["N", 0.1667, 0.1667, 0.2238], ["N", 0.3333, 0.5, 0.2238], ["N", 0.5, 0.8333, 0.2238], ["N", 0.5, 0.3333, 0.2238], ["N", 0.6667, 0.6667, 0.2238], ["N", 0.8333, 1.0, 0.2238], ["N", 0.6667, 0.1667, 0.2238], ["N", 0.8333, 0.5, 0.2238], ["N", 0.0, 0.8333, 0.2238], ["N", 1.0, 0.3333, 0.2238], ["H", 0.3333, 1.0, 0.2445], ["H", 0.1667, 0.1667, 0.2445], ["H", 0.3333, 0.5, 0.2445], ["H", 0.5, 0.8333, 0.2445], ["H", 0.6667, 0.6667, 0.2445], ["H", 0.6667, 0.1667, 0.2445], ["H", 0.8333, 0.5, 0.2445], ["H", 0.0, 0.8333, 0.2445], ["H", 1.0, 0.3333, 0.2445], ["La", 0.2294, 0.5936, 0.676], ["O", 0.1209, 0.2842, 0.6051], ["La", 0.8326, 0.2633, 0.6988], ["N", 0.2699, 0.2765, 0.9064], ["O", 0.7453, 0.7057, 0.9358], ["La", 0.998, 0.669, 0.8169], ["La", 0.8264, 0.7952, 0.7582], ["N", 0.5633, 0.3548, 0.9058], ["N", 0.9218, 0.6747, 0.6046], ["O", 0.6713, 0.847, 0.7336], ["La", 0.8993, 0.8467, 0.6301], ["La", 0.1209, 0.5995, 0.8751], ["O", 0.5953, 0.9771, 0.8431], ["O", 0.4864, 0.9748, 0.9621], ["La", 0.3732, 0.1501, 0.8829], ["La", 0.9266, 0.2158, 0.6335], ["O", 0.8584, 0.4513, 0.7242], ["O", 0.3799, 0.6559, 0.8964], ["N", 0.019, 0.0834, 0.6534], ["O", 0.4634, 0.4406, 0.6102], ["N", 0.9002, 0.8062, 0.8288], ["La", 0.9678, 0.3138, 0.815], ["La", 0.5918, 0.2, 0.9376], ["La", 0.3985, 0.3383, 0.8141], ["O", 0.1754, 0.3126, 0.8201], ["O", 0.7472, 0.7304, 0.6654], ["La", 0.3092, 0.0916, 0.7562], ["N", 0.0033, 0.6706, 0.9753], ["Zr", 0.0536, 0.2234, 0.7494], ["N", 0.2226, 0.4449, 0.7532], ["La", 0.8762, 0.8313, 0.8737], ["N", 0.2829, 0.1209, 0.6721], ["La", 0.9971, 0.3541, 0.9306], ["La", 0.4969, 0.5193, 0.9155], ["O", 0.1639, 0.3279, 0.9622], ["N", 0.9708, 0.1683, 0.7111], ["O", 0.1073, 0.607, 0.9229], ["O", 0.3935, 0.8493, 0.778], ["N", 0.6452, 0.41, 0.6684], ["La", 0.2471, 0.1938, 0.6267], ["Zr", 0.1709, 0.1766, 0.9413], ["O", 0.4708, 0.5796, 0.8204], ["N", 0.225, 0.7235, 0.7157], ["La", 0.504, 0.1636, 0.6783], ["O", 0.4556, 0.994, 0.6066], ["O", 0.4646, 0.3304, 0.7677], ["Zr", 0.0957, 0.2099, 0.8805], ["La", 0.5152, 0.5309, 0.6542], ["O", 0.0041, 0.0413, 0.7697], ["La", 0.4051, 0.4509, 0.7304], ["N", 0.2799, 0.7368, 0.8372], ["O", 0.0201, 0.7335, 0.6596], ["N", 0.9649, 0.403, 0.662], ["La", 0.1669, 0.8819, 0.6923], ["La", 0.8315, 0.4758, 0.6339], ["La", 0.7, 0.4033, 0.7585], ["La", 0.3181, 0.6181, 0.7977], ["O", 0.3181, 0.6863, 0.611], ["La", 0.8691, 0.5911, 0.9331], ["O", 0.8159, 0.16, 0.9601], ["O", 0.1318, 0.0528, 0.8657], ["O", 0.9375, 0.8356, 0.7164], ["O", 0.6336, 0.6158, 0.8763], ["O", 0.9017, 0.4512, 0.8405], ["O", 0.4742, 0.7119, 0.67], ["La", 0.7403, 0.1093, 0.8762], ["La", 0.7952, 0.9268, 0.6936], ["O", 0.7003, 0.9041, 0.8944], ["O", 0.3278, 0.8673, 0.6602], ["O", 0.3359, 0.1724, 0.9609], ["O", 0.514, 0.2657, 0.8454], ["La", 0.5357, 0.8816, 0.6368], ["N", 0.8265, 0.323, 0.5965], ["N", 0.2929, 0.4091, 0.6816], ["O", 0.3985, 0.6665, 0.963], ["O", 0.7975, 0.3102, 0.9086], ["O", 0.9331, 0.6603, 0.8853], ["O", 0.0098, 0.9969, 0.9627], ["O", 0.4578, 0.0184, 0.9045], ["La", 0.795, 0.9415, 0.9387], ["O", 0.715, 0.4014, 0.9651], ["N", 0.4982, 0.1035, 0.7252], ["O", 0.7084, 0.0698, 0.6666], ["La", 0.8187, 0.6005, 0.6953], ["O", 0.0689, 0.3783, 0.8836], ["La", 0.0736, 0.5496, 0.7487], ["La", 0.056, 0.0413, 0.8177], ["La", 0.4671, 0.8775, 0.7336], ["O", 0.0815, 0.534, 0.7955], ["O", 0.6692, 0.5626, 0.7344], ["La", 0.1999, 0.8073, 0.622], ["Zr", 0.1585, 0.2034, 0.6881], ["O", 0.2282, 0.2109, 0.7288], ["O", 0.8851, 0.6178, 0.7744], ["O", 0.925, 0.1262, 0.8504], ["O", 0.9193, 0.2806, 0.7659], ["N", 0.2776, 0.0761, 0.8022], ["N", 0.9826, 0.1224, 0.9147], ["La", 0.3525, 0.7881, 0.9301], ["La", 0.4082, 0.9655, 0.8197], ["N", 0.1623, 0.9956, 0.5953], ["La", 0.7094, 0.4493, 0.8689], ["La", 0.5164, 0.7402, 0.8584], ["O", 0.7022, 0.8548, 0.6094]]}, "definitions": "The barrier for holes is the channel's valence edge less the insulator's, and that for electrons is the insulator's conduction edge less the channel's. By our own rule, the glass's valence edge passes over one filled level for every 20 anions, which in oxides usually puts it 0.2 to 0.7 eV under the highest, and with nitrogen can put it further. Its conduction edge passes over up to as many empty levels that are spread over fewer than ten atoms.", "run_times": ["r²SCAN and HSE06 on the channel's crystal (4 atoms): 11 s on 16 vCPUs (Intel Xeon).", "melt, quench and vibrations of the glass with PET-MAD, 6 runs (94 atoms): 855 to 1,667 s each on 4 vCPUs (AMD EPYC, Intel Xeon).", "r²SCAN relaxation of the glass in the DFT code, 6 runs (94 atoms): 215 to 1,135 s each on 16 vCPUs (AMD EPYC, Intel Xeon).", "levels of the glass in the DFT code, once with HSE06 and twice with dielectric-dependent PBE0, 6 runs (94 atoms): 375 to 855 s each on 16 vCPUs (AMD EPYC, Intel Xeon).", "melt and quench of the insulator on the channel with PET-MAD, 10 runs (272 atoms): 730 to 1,645 s each on 16 vCPUs (AMD EPYC, Intel Xeon).", "r²SCAN relaxation of the stack in the DFT code, 10 runs (362 atoms): 528 to 1,368 s each on 16 vCPUs (AMD EPYC)."]}